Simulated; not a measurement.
{"material": "amorphous Al₀.₈Ta₀.₂O₁.₇ on monolayer WS₂", "family": "amorphous insulators on monolayer channels", "design": {"channel": "WS2", "host": "Al", "guest": "Ta", "share": 0.2, "nitrogen": 0}, "what": "one cell of amorphous Al₀.₈Ta₀.₂O₁.₇", "formula": "Al35Ta9O75", "method": "Quenched from the melt with the learned potential PET-MAD, which also gave the vibrations, and relaxed with its cell in r²SCAN (our DFT code). The gap with vibrations is from one snapshot, so its difference from the gap at rest is noisy. A gap is at Γ. It passes over one filled level for every 20 anions, and up to as many empty ones that are spread over fewer than ten atoms. The number of empty levels that are passed over is 4 in r²SCAN, 1 in HSE06, and in dielectric-dependent PBE0 1 at rest and 4 in the snapshot. So those four gaps may not all end on the same level. With 1 empty level passed over in each, and the same filled ones, the gaps would be 4.21, 5.41, 7.12 and 6.83 eV. Our DFT code is version 0.2.0, and VASP is version 6.6.1, in our patched build r10. PET-MAD gives forces in two ways, as the gradient of its energy and by a quicker direct prediction, which needn't agree with it. This cell was quenched with the gradient, and the glasses in the method's own check against measurements with the direct forces. The optical permittivity is from r²SCAN in VASP.", "check_against_measurements": {"summary": "This method failed its check, against 20 barriers for holes by photoemission on MoS₂ and WS₂ of one or more layers. A change of insulator was 1.31 eV off (root mean square), where 0.5 was allowed and predicting no change gives 1.28. The values were 1.0 eV off, and the worst, one each of TiO₂ and ZnO, 2.5 eV. Three changes of channel on silica were 0.95 eV off, against 0.57. Six conduction edges by internal photoemission were from 0.4 eV too low to 1.4 eV too high. These figures are from before hydrogen was tethered to the anions in the melt. The channel's gap, which the barrier for electrons subtracts, is unchecked, as are the density, the permittivity and the bonds.", "properties": {}}, "caveats": ["By our own rule, a cell is partly crystallised if its cations' strongest Bragg peak is over half a perfect crystal's. Glassy ones have 0.15 to 0.4 of it, and some lie between.", "The hybrid's gaps of these glasses can miss those of real films by about 2 eV either way. Silica's is 9.9 eV against a measured 8.9 (Afanas'ev and Stesmans, 2000)."], "quench_ps": 13.8, "partly_crystallised": false, "density_g_cm3": 4.125, "optical_permittivity_zz": 2.913, "gap_ev": {"r2scan": 4.343, "hse06": 5.413, "dielectric_dependent_pbe0": 7.118, "dielectric_dependent_pbe0_with_vibrations": 7.027}, "cations": {"Al": {"anions_around": 4.429, "median_bond_angstrom": 1.801}, "Ta": {"anions_around": 6.0, "median_bond_angstrom": 1.985}}, "largest_force_left_ev_angstrom": 0.019, "structure_from_learned_potential": {"lattice_angstrom": [[11.518, 0.0, 0.0], [0.0, 11.518, 0.0], [0.0, 0.0, 11.518]], "sites_fractional": [["O", 0.3448, 0.6772, 0.7874], ["Al", 0.0162, 0.9834, 0.257], ["Ta", 0.772, 0.8831, 0.3961], ["Al", 0.7983, 0.5641, 0.7654], ["Ta", 0.0302, 0.0104, 0.6797], ["O", 0.1576, 0.5989, 0.836], ["O", 0.1007, 0.9272, 0.9946], ["O", 0.5674, 0.0608, 0.8746], ["O", 0.1179, 0.4173, 0.1746], ["Al", 0.4248, 0.0817, 0.4409], ["O", 0.9098, 0.8992, 0.6568], ["Al", 0.829, 0.1618, 0.5073], ["O", 0.7954, 0.0479, 0.9919], ["O", 0.2798, 0.523, 0.0287], ["Al", 0.1987, 0.1967, 0.7985], ["Al", 0.3246, 0.7175, 0.3324], ["O", 0.9867, 0.0563, 0.8295], ["Al", 0.4014, 0.647, 0.6391], ["O", 0.3752, 0.4381, 0.8139], ["Al", 0.5319, 0.8746, 0.5363], ["O", 0.2481, 0.3287, 0.5607], ["O", 0.1498, 0.1403, 0.6678], ["O", 0.7478, 0.6674, 0.8702], ["O", 0.326, 0.878, 0.9806], ["O", 0.7645, 0.0238, 0.5035], ["O", 0.373, 0.6157, 0.44], ["Al", 0.4001, 0.8228, 0.1004], ["O", 0.2868, 0.1407, 0.4316], ["Ta", 0.022, 0.4276, 0.3344], ["O", 0.1702, 0.484, 0.3894], ["O", 0.6799, 0.3702, 0.3124], ["O", 0.0904, 0.0661, 0.3539], ["Al", 0.2282, 0.9613, 0.9008], ["O", 0.8677, 0.9899, 0.3031], ["O", 0.9695, 0.0475, 0.1254], ["O", 0.4204, 0.8163, 0.252], ["O", 0.75, 0.1057, 0.7288], ["O", 0.3691, 0.0126, 0.8163], ["Al", 0.8942, 0.7544, 0.5889], ["Ta", 0.4749, 0.1282, 0.7326], ["O", 0.526, 0.5433, 0.6682], ["O", 0.1512, 0.3457, 0.7894], ["Ta", 0.1391, 0.1545, 0.4825], ["Al", 0.9731, 0.7311, 0.3098], ["Al", 0.6327, 0.6138, 0.5778], ["O", 0.1394, 0.9666, 0.5517], ["Al", 0.4705, 0.9464, 0.9269], ["Al", 0.0354, 0.0723, 0.9808], ["Ta", 0.1721, 0.7336, 0.728], ["O", 0.2785, 0.7607, 0.6051], ["O", 0.815, 0.7482, 0.2819], ["O", 0.2969, 0.523, 0.6268], ["O", 0.5526, 0.5241, 0.9114], ["Al", 0.1499, 0.5702, 0.1517], ["O", 0.9783, 0.7486, 0.8824], ["O", 0.342, 0.2295, 0.7567], ["Al", 0.755, 0.7875, 0.1503], ["Al", 0.7396, 0.9523, 0.6506], ["O", 0.8585, 0.8244, 0.0441], ["O", 0.9072, 0.3037, 0.7582], ["O", 0.1554, 0.8913, 0.7748], ["O", 0.0705, 0.2884, 0.4091], ["Al", 0.8223, 0.1985, 0.0109], ["Al", 0.5548, 0.456, 0.3387], ["O", 0.744, 0.8204, 0.5512], ["Al", 0.2836, 0.3789, 0.7038], ["Al", 0.7895, 0.2871, 0.2532], ["O", 0.4721, 0.1428, 0.5747], ["O", 0.9109, 0.3673, 0.1997], ["O", 0.1812, 0.1136, 0.924], ["O", 0.0128, 0.4509, 0.9652], ["O", 0.605, 0.8738, 0.3907], ["O", 0.211, 0.8012, 0.3793], ["Ta", 0.5877, 0.6745, 0.954], ["O", 0.5614, 0.2786, 0.7552], ["Al", 0.7154, 0.0331, 0.8649], ["Al", 0.024, 0.6025, 0.9145], ["O", 0.7051, 0.444, 0.7589], ["O", 0.7575, 0.8983, 0.8091], ["O", 0.6672, 0.6852, 0.0928], ["O", 0.0289, 0.5959, 0.2699], ["O", 0.0723, 0.6608, 0.0534], ["Al", 0.2501, 0.8756, 0.501], ["O", 0.4413, 0.6842, 0.0475], ["Al", 0.8108, 0.0287, 0.1538], ["Al", 0.5333, 0.4392, 0.783], ["O", 0.84, 0.2413, 0.3836], ["Al", 0.8346, 0.7964, 0.89], ["O", 0.8948, 0.4647, 0.4273], ["Al", 0.0087, 0.3959, 0.8185], ["O", 0.9745, 0.2286, 0.0043], ["O", 0.5022, 0.0666, 0.3155], ["O", 0.5824, 0.9633, 0.6507], ["O", 0.7355, 0.2632, 0.9125], ["Al", 0.0122, 0.3574, 0.0829], ["O", 0.0302, 0.8358, 0.2102], ["O", 0.9318, 0.7939, 0.4443], ["Al", 0.5365, 0.939, 0.246], ["O", 0.7856, 0.6328, 0.6303], ["O", 0.7526, 0.2888, 0.572], ["O", 0.4373, 0.3857, 0.408], ["O", 0.2768, 0.6306, 0.2154], ["Ta", 0.3073, 0.4591, 0.4689], ["O", 0.4965, 0.5122, 0.2147], ["O", 0.545, 0.8149, 0.8879], ["Al", 0.305, 0.5583, 0.8816], ["O", 0.767, 0.1803, 0.1531], ["O", 0.5254, 0.7288, 0.5768], ["Al", 0.7581, 0.3942, 0.4512], ["O", 0.5006, 0.939, 0.0871], ["O", 0.6965, 0.9238, 0.1975], ["O", 0.3943, 0.9341, 0.494], ["Al", 0.3891, 0.5638, 0.1295], ["O", 0.9432, 0.5342, 0.7906], ["Ta", 0.748, 0.2791, 0.7483], ["Al", 0.0213, 0.8087, 0.0499], ["O", 0.0397, 0.7088, 0.6423], ["O", 0.964, 0.1211, 0.5684], ["O", 0.6482, 0.514, 0.4617]]}, "structure_after_r2scan": {"lattice_angstrom": [[11.274, 0.232, 0.293], [0.232, 11.44, 0.085], [0.293, 0.085, 11.789]], "sites_fractional": [["O", 0.3383, 0.6829, 0.8012], ["Al", 0.0115, 0.9817, 0.2521], ["Ta", 0.7704, 0.8815, 0.4059], ["Al", 0.8012, 0.5635, 0.7684], ["Ta", 0.0262, 0.0128, 0.6848], ["O", 0.1579, 0.5863, 0.8355], ["O", 0.0947, 0.9228, 0.9871], ["O", 0.5677, 0.0636, 0.8693], ["O", 0.1205, 0.412, 0.1696], ["Al", 0.4263, 0.0872, 0.4442], ["O", 0.9101, 0.8982, 0.6534], ["Al", 0.8215, 0.1604, 0.5049], ["O", 0.7959, 0.0463, 0.0026], ["O", 0.2821, 0.5231, 0.032], ["Al", 0.201, 0.1931, 0.7885], ["Al", 0.3356, 0.7117, 0.3227], ["O", 0.9707, 0.054, 0.832], ["Al", 0.4071, 0.6533, 0.6626], ["O", 0.3781, 0.4387, 0.8159], ["Al", 0.5308, 0.8777, 0.5445], ["O", 0.2505, 0.3422, 0.5708], ["O", 0.1426, 0.1362, 0.6687], ["O", 0.7558, 0.6707, 0.8715], ["O", 0.3245, 0.8857, 0.9782], ["O", 0.7612, 0.0213, 0.5064], ["O", 0.4057, 0.5976, 0.4038], ["Al", 0.3967, 0.8306, 0.0959], ["O", 0.2829, 0.147, 0.44], ["Ta", 0.0274, 0.4251, 0.3303], ["O", 0.172, 0.4788, 0.39], ["O", 0.6758, 0.3912, 0.3167], ["O", 0.0956, 0.0516, 0.3431], ["Al", 0.2264, 0.9595, 0.8909], ["O", 0.8586, 0.9894, 0.3021], ["O", 0.9672, 0.0492, 0.1264], ["O", 0.4235, 0.8215, 0.2429], ["O", 0.7475, 0.1054, 0.7164], ["O", 0.3711, 0.012, 0.8078], ["Al", 0.8978, 0.751, 0.5897], ["Ta", 0.4861, 0.1255, 0.7243], ["O", 0.5419, 0.5594, 0.6939], ["O", 0.1551, 0.3441, 0.7923], ["Ta", 0.1257, 0.1365, 0.4706], ["Al", 0.9687, 0.7262, 0.3062], ["Al", 0.6382, 0.6213, 0.5856], ["O", 0.1356, 0.964, 0.5485], ["Al", 0.4707, 0.9508, 0.9201], ["Al", 0.0257, 0.0702, 0.9769], ["Ta", 0.1586, 0.7301, 0.737], ["O", 0.2781, 0.7592, 0.6182], ["O", 0.8127, 0.7524, 0.2794], ["O", 0.3224, 0.5292, 0.623], ["O", 0.551, 0.5223, 0.9232], ["Al", 0.1536, 0.5673, 0.1448], ["O", 0.989, 0.7449, 0.8619], ["O", 0.3466, 0.2286, 0.7473], ["Al", 0.7534, 0.7894, 0.1496], ["Al", 0.7401, 0.9513, 0.659], ["O", 0.865, 0.8146, 0.0405], ["O", 0.9134, 0.3003, 0.76], ["O", 0.1505, 0.8961, 0.77], ["O", 0.0672, 0.2791, 0.4022], ["Al", 0.8133, 0.2003, 0.014], ["Al", 0.5388, 0.481, 0.3457], ["O", 0.7422, 0.8182, 0.5621], ["Al", 0.2915, 0.3842, 0.7068], ["Al", 0.7801, 0.2942, 0.2556], ["O", 0.4858, 0.1453, 0.5678], ["O", 0.9105, 0.3645, 0.2046], ["O", 0.172, 0.1104, 0.9124], ["O", 0.0073, 0.4486, 0.9698], ["O", 0.6067, 0.8714, 0.4021], ["O", 0.2253, 0.791, 0.3926], ["Ta", 0.5905, 0.6747, 0.9562], ["O", 0.5664, 0.2823, 0.7502], ["Al", 0.7245, 0.0545, 0.8702], ["Al", 0.0206, 0.5977, 0.9156], ["O", 0.7124, 0.4403, 0.7755], ["O", 0.761, 0.9097, 0.8184], ["O", 0.6658, 0.6924, 0.0907], ["O", 0.0305, 0.593, 0.2629], ["O", 0.0707, 0.6584, 0.0473], ["Al", 0.2554, 0.8678, 0.5088], ["O", 0.4383, 0.6894, 0.0479], ["Al", 0.8019, 0.0349, 0.1591], ["Al", 0.5398, 0.441, 0.7942], ["O", 0.8242, 0.2346, 0.38], ["Al", 0.8419, 0.8004, 0.8886], ["O", 0.8934, 0.4627, 0.4224], ["Al", 0.0084, 0.3897, 0.8266], ["O", 0.9667, 0.2316, 0.0029], ["O", 0.4961, 0.0663, 0.3133], ["O", 0.5779, 0.9622, 0.6582], ["O", 0.7322, 0.2258, 0.898], ["Al", 0.011, 0.3542, 0.0858], ["O", 0.0336, 0.8326, 0.2104], ["O", 0.9284, 0.783, 0.4422], ["Al", 0.5277, 0.9483, 0.2289], ["O", 0.7925, 0.628, 0.6338], ["O", 0.7554, 0.2964, 0.5715], ["O", 0.4419, 0.3749, 0.4117], ["O", 0.2736, 0.6361, 0.2096], ["Ta", 0.3109, 0.458, 0.4715], ["O", 0.4999, 0.5072, 0.2061], ["O", 0.5461, 0.8132, 0.8859], ["Al", 0.3046, 0.5572, 0.8874], ["O", 0.755, 0.1909, 0.1548], ["O", 0.5192, 0.731, 0.5802], ["Al", 0.7508, 0.4021, 0.4488], ["O", 0.4942, 0.9489, 0.078], ["O", 0.6883, 0.9281, 0.1897], ["O", 0.3932, 0.9409, 0.5035], ["Al", 0.3927, 0.5634, 0.1256], ["O", 0.946, 0.5293, 0.7952], ["Ta", 0.7543, 0.2783, 0.7386], ["Al", 0.0248, 0.8085, 0.0577], ["O", 0.0433, 0.7019, 0.6374], ["O", 0.9587, 0.1213, 0.5651], ["O", 0.643, 0.5236, 0.4725]]}, "run_times": ["r²SCAN and HSE06 on the channel in our DFT code, 2 runs (3 to 12 atoms): 22 to 28 s each on 16 vCPUs (AMD EPYC, Intel Xeon).", "melt and quench of the film with PET-MAD, 16 runs (136 atoms): 1,854 to 2,427 s each on 4 vCPUs (AMD EPYC).", "relaxation of the sheet on the film with PET-MAD and D3, 16 runs (172 atoms): 475 to 859 s each on 4 vCPUs (AMD EPYC).", "r²SCAN+rVV10 relaxation of the stack in our DFT code, 16 runs (172 atoms): 51 to 138 s each on 16 vCPUs (AMD EPYC, Intel Xeon).", "melt, quench and vibrations of the glass with PET-MAD, on its energy's gradient, 6 runs (119 atoms): 4,141 to 4,448 s each on 4 vCPUs (AMD EPYC).", "r²SCAN relaxation of the glass in our DFT code, 6 runs (119 atoms): 109 to 292 s each on 16 vCPUs (AMD EPYC).", "levels of the glass in our DFT code, once with HSE06 and twice with dielectric-dependent PBE0, 6 runs (119 atoms): 168 to 453 s each on 16 vCPUs (AMD EPYC, Intel Xeon)."]}